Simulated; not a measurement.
{"formula": "BaLaAuS3", "space_group": "Cmcm", "property": "lattice thermal conductivity", "of": {"temperature_K": 300}, "method": {"name": "the phonons' Boltzmann equation by relaxation times, with three-phonon and isotope scattering, and wave-like tunnelling between branches, on forces from r²SCAN+rVV10", "program": "The DFT code and phono3py 4.13, with our own scripts for the force constants", "known_error": "In our tests near 300 K, some in PBEsol, crystals that were too anharmonic for this method or had imaginary modes came out at 0.3 to 4 times the measured value."}, "notes": ["The crystal is taken as perfectly ordered, and any mixing of its elements on one kind of site, as in a solid solution, would usually lower the conductivity, and greatly if their masses differ widely.", "An element's sites are numbered in the order in which the structure lists them.", "Wavevectors q are in the reciprocal axes of the conventional cell. After ≡ comes the shortest equivalent one.", "The values leave out spin–orbit coupling.", "The remaining notes are on the crystal's structure and ground state.", "The gap in r²SCAN+rVV10 is typically 20 to 30% too narrow, by our tests."], "caution": "Some of these results are doubtful; see the notes after them.", "structure": {"cell": {"a": 4.206, "b": 13.653, "c": 10.687}, "sites": [["Ba", "4c", 0, 0.2531, 0.25], ["La", "4a", 0, 0, 0], ["Au", "4c", 0, 0.5342, 0.25], ["S", "4c", 0, 0.9215, 0.25], ["S", "8f", 0, 0.3591, 0.5608]], "relaxed_in": "r²SCAN+rVV10", "starting_structure": "a calculated one, made by putting other elements into a structure from the Materials Project or the Crystallography Open Database and relaxing it with the learned potential PET-OMat"}, "values": {"conductivity_W_per_m_K": null}, "ground_state": {"method": "r²SCAN+rVV10", "program": "dft", "energy_above_hull_meV_per_atom": 27, "magnetic_order": "none"}, "notes_on_the_results": {"notes": ["The conductivity isn't settled, since the fitted force constants give imaginary phonons, among them one of 5i cm⁻¹ at the zone-boundary point q = (1, 0, 0) ≡ (0, 1, 0) (in the Brillouin zone of Cmcm), moving the atoms mostly along c, with 45% of its kinetic energy on Ba, 25% on La, 15% on S (14% on S2) and 15% on Au, which may be the fit's error or a real instability.", "With the imaginary modes simply left out, phono3py gives 0.67 W/(m K) at 300 K, as a mean over directions, with principal values from 0.41 to 0.89. That is by relaxation times and tunnelling, and without four-phonon scattering. It may be far off, and counts as no value. In our test in DFT, five real crystals with modes of up to 110i cm⁻¹ came out at 0.3 to 1.9 times their measured conductivities.", "Its harmonic spectrum, by frozen waves, leaves it unsettled whether any mode is imaginary. The lowest came out at 6i cm⁻¹ at the zone-boundary point q = (1, 0, 0) ≡ (0, 1, 0)."]}, "run_times": {"this_property": ["Drawing of randomly displaced supercells: 1 s on 4 vCPUs (AMD EPYC).", "r²SCAN+rVV10 single point, 122 runs: from 7 s (36 atoms, 2×2×2 k-mesh) to 54 s (60 atoms, 24 k-points) on 16 vCPUs (AMD EPYC), summing to 33 min.", "r²SCAN DFPT permittivity and Born charges with their ground state (12 atoms, 81 k-points, further k-points of its own for the field's response): 73 s on 4 vCPUs (Intel Xeon 6975P-C).", "phono3py, harmonic phonons, after a fit of force constants to given forces (12 atoms, 750 q-points): 43 s on 16 vCPUs (AMD EPYC).", "phono3py, phonon Boltzmann transport by relaxation times with three-phonon scattering, after a fit of force constants to given forces (12 atoms, 750 q-points): 2.2 min on 16 vCPUs (AMD EPYC).", "Together these used 9.7 vCPU-hours."]}}